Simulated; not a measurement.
{"formula": "PbTe", "space_group": "Fm-3m", "property": "electronic permittivity and Born charges", "method": {"name": "HSE06 perturbation theory, with the ions held, on the structure from r²SCAN+rVV10", "program": "dft", "known_error": "In our tests of HSE06 on 19 crystals without moments, the electronic permittivity was typically 2% from the measured one, and at worst 35% too low."}, "notes": ["The indices and the reflectance, at normal incidence, hold well below the gap and above the vibrations, and the polarisability is by Clausius and Mossotti's relation.", "The structure's stability wasn't tested in HSE06.", "The remaining notes are on the crystal's structure and ground state.", "The ground state's two gaps alone don't show whether spin–orbit coupling has inverted the bands.", "Without spin–orbit coupling, the gap in r²SCAN+rVV10 of a compound of Pb, Bi or Po can be far wider than the real one, as it is in PbTe and Bi₂Te₃.", "With spin–orbit coupling a gap in r²SCAN+rVV10 is usually too narrow, unless the bands are inverted, so it needn't be nearer the real one than the gap without."], "caution": "Some of these results are doubtful; see the notes after them.", "structure": {"cell": {"a": 6.492}, "sites": [["Pb", "4a", 0, 0, 0], ["Te", "4b", 0.5, 0.5, 0.5]], "relaxed_in": "r²SCAN+rVV10", "starting_structure": "a measured one from the Crystallography Open Database"}, "values": {"electronic_permittivity": 22.1, "refractive_index": 4.7, "principal_refractive_indices": [4.702, 4.702, 4.702], "birefringence": 0.0, "reflectance_below_the_gap": 0.422, "electronic_polarisability_Å3_per_formula_unit": 14.3, "electronic_permittivity_tensor": [[22.1, 0, 0], [0, 22.1, 0], [0, 0, 22.1]], "born_charges_e": [{"site": "Pb", "mean": 5.72}, {"site": "Te", "mean": -5.72}]}, "measured": ["The measured electronic permittivity is 33, from the infrared refractive index (quoted by Egerton, thesis, 1968).", "Measured: electronic permittivity 34 (NaCl type, 4.2 K, from magnetoplasma fit, n-type, strip-line magnetoplasma spectroscopy).", "Measured: electronic permittivity 33 (300 K).", "Measured: electronic permittivity 33 (cubic).", "Measured: refractive index 5.63 (long-wavelength electronic limit).", "Measured: refractive index 5.48 (at 18520 nm).", "Measured: refractive index 5.65 (rock-salt, near infrared)."], "ground_state": {"method": "r²SCAN+rVV10", "program": "dft", "energy_above_hull_meV_per_atom": 0, "magnetic_order": "none"}, "notes_on_the_results": {"notes": ["Where the gap without exact exchange is narrow or closed, as it is here, HSE06's electronic permittivity can be far off. In our test on PbS, as HSE06 relaxed it, it was 24% too low.", "Spin–orbit coupling more than halves the gap in r²SCAN+rVV10, so these values, which leave it out, may be far off."]}, "run_times": {"this_property": ["HSE06 single point (2 atoms, 5×5×5 k-mesh): 28 s on 16 vCPUs (Intel Xeon).", "HSE06 DFPT permittivity and Born charges with their ground state (2 atoms, 5×5×5 k-mesh, 10×10×10 k-mesh for the field's response in a reduced basis, 3×3×3 k-mesh for the exact exchange in that response): 52 s on 16 vCPUs (Intel Xeon).", "Together these used 21 vCPU-minutes."]}}